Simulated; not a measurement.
{"formula": "Bi2In4S9", "space_group": "P-3c1", "property": "point defect", "of": {"defect": "S vacancy", "site": ["S", "12g", 0.0343, 0.3829, 0.919]}, "method": {"name": "r²SCAN supercell at one k-point, searched from several starting structures in PBEsol, corrected for its size, and set against HSE06's band edges", "program": "VASP 6.6.1, with our DFT code for the band edges and the permittivity, and pydefect 0.10.1 for the correction", "known_error": "Seven anion vacancies' levels were 0.6 eV from measured ones on average; formation energies were 0.5 eV off for Schottky and Frenkel pairs, nearly all in halides, and a like calculation of neutral oxygen vacancies was 0.8 eV off."}, "notes": ["Only the nearest neighbours are listed, so longer bonds may be left out.", "The remaining notes are on the crystal's structure and ground state.", "Without spin–orbit coupling, the gap in r²SCAN of a compound of Pb, Bi or Po can be far wider than the real one, as it is in PbTe and Bi₂Te₃.", "With spin–orbit coupling a gap in r²SCAN is usually too narrow, so it needn't be nearer the real one than the gap without."], "caution": "Some of these results are doubtful; see the notes after them.", "structure": {"cell": {"a": 6.765, "c": 18.208}, "sites": [["Bi", "4c", 0, 0, 0.146], ["In", "4d", "1/3", "2/3", 0.0199], ["In", "4d", "1/3", "2/3", 0.3154], ["S", "6f", 0.32, 0, 0.25], ["S", "12g", 0.0343, 0.3829, 0.919]], "relaxed_in": "r²SCAN", "starting_structure": "a calculated one from the Alexandria database"}, "values": {"host_band_gap_eV": 1.95, "stable_charges": [2, 0, -2], "transition_levels": [{"charges": "+2/0", "above_valence_band_eV": 1.27, "below_conduction_band_eV": 0.68}, {"charges": "0/-2", "above_valence_band_eV": 1.58, "below_conduction_band_eV": 0.37}], "formation_energy_with_fermi_level_at_valence_band_top_eV": {"+2": -1.34, "0": 1.2, "-1": 3.17, "-2": 4.36}, "formation_energy_with_fermi_level_in_mid_gap_eV": 0.61, "growth_for_these_energies": {"favours_the_defect": "most", "chemical_potentials_from_elements_at_0_K_eV": {"S": -0.73}, "in_equilibrium_with": ["the phases into which the crystal would decompose, in its place", "elemental Bi", "solid In₂S₃ from the Materials Project", "solid BiInS₃ (structure by analogy)"]}, "opposite_growth": {"chemical_potentials_from_elements_at_0_K_eV": {"S": 0.0}, "in_equilibrium_with": ["the phases into which the crystal would decompose, in its place", "elemental S"], "adds_to_formation_energy_eV": 0.73}, "capture_of_a_carrier": {"charge_before": -2, "captures": "hole", "zero_phonon_line_eV": 1.19, "relaxation_energy_eV": 0.53, "mean_phonon_energy_meV": 22, "huang_rhys_factor": null, "classical_barrier_to_nonradiative_capture_eV": 0.2, "emission_peak_if_radiative_eV": 0.66, "emission_width_at_300_K_eV": 0.4}}, "ground_state": {"method": "r²SCAN", "program": "our DFT code", "energy_above_hull_meV_per_atom": 54, "magnetic_order": "none"}, "notes_on_the_results": {"notes": ["Charges from +2 to −2 were calculated, in a supercell of 90 atoms whose images lie 11.7 Å apart. There, at one mean-value k-point, away from Γ, VASP relaxed 17 defect structures with PBEsol, and then, with r²SCAN, the best at each charge that the defect held. A relaxation stops, often at its first step in the second functional, once it is predicted to gain under 4 meV more in the first or 8 meV in the second, and that gain is counted. One that runs out of steps may have up to 50 meV left. The size correction (after Kumagai and Oba) uses a static permittivity of 25 to 29 by axis. Of two sites it is on the one that is lowest at a charge of +2, by 0.42 eV in PBEsol. Its other charges were started only there, and on another site its levels may differ.", "Aligned by the mean electrostatic potential, HSE06's valence-band top lies 0.26 eV below r²SCAN's, and its conduction-band bottom 0.10 eV above r²SCAN's, whose gap is 1.59 eV with the supercell's settings. These values leave out spin–orbit coupling, which narrows the ground state's gap by 0.22 eV. Unless it is said below, a deep level stays put while those edges move, so its depth changes by that edge's shift.", "The level (+2/0) takes more than one electron at once (negative U), and there the charge +1 lies 0.26 eV higher with its electron self-trapped (and its self-interaction taken out). The level (0/−2) takes more than one electron at once (negative U), and there the charge −1 lies 0.39 eV higher.", "At a charge of +2, its 3 nearest In (at first 2.59 to 2.73 Å away) move by 0.2 to 0.4 Å outwards, and its nearest Bi (at first 2.75 Å away) moves about 0.1 Å outwards. At a charge of 0, its 3 nearest In (at first 2.59 to 2.73 Å away) move by up to 0.3 Å outwards and 0.9 Å inwards, and its nearest Bi (at first 2.75 Å away) moves about 0.2 Å inwards. At a charge of −2, one Bi atom nearby moves 1.6 Å towards the site, and then has 1 S at 2.66 Å and 2 In at 2.94 to 2.97 Å.", "These energies put the crystal 54 meV per atom above its competing phases of other formulas, so it is taken as level with them, which narrows the chemical potentials' range or fixes them.", "At a charge of −2 the defect can capture a hole from the valence-band top, which frees 1.19 eV. The atoms then move, by 21.7 amu^½ Å in mass-weighted distance, and give 0.53 eV to phonons, so the emission peaks at 0.66 eV. Of that relaxation, 0.09 eV is the correction for the cell's size, mostly for the ions' polarisation beyond it. The motion and its forces are only those within the cell. By the forces that set off that motion, the phonons' mean energy is 22 meV, and so the Huang–Rhys factor is 24. That makes the band 0.25 eV wide at half its height in the cold, and 0.40 eV at 300 K. The two states' parabolas cross 0.20 eV up, which is the classical barrier to capture without light. Any error in HSE06's gap passes into these energies. This capture is at the level (−1/−2), 1.19 eV above the valence-band top and 0.76 eV below the conduction-band bottom. That isn't among the levels above, since the state at a charge of −1 misses being stable by 0.39 eV where it comes nearest. In that state, with one unpaired electron and 38% of the atoms' spin on one Bi, one In atom nearby moves 1.0 Å towards the site, and then has 4 S at 2.78 to 3.02 Å. Stiff modes rule the phonons' mean energy, and far softer ones the atoms' motion, so that Huang–Rhys factor can't be trusted. In our tests in GaN, this method's emission peaks were 0.15 to 0.9 eV too low.", "With the Fermi level at the valence-band top, the formation energy is 0.19 eV at a charge of +1. By these runs that charge is never stable.", "With the Fermi level less than 0.67 eV above the valence-band top its energy is below zero, so it would form until it had pushed the Fermi level back. No growth is in equilibrium with so unstable a crystal. Its own atoms' chemical potentials are on average 0.05 eV higher than those that are used, and one element's may be many times that, which would shift the formation energies, but not the levels.", "The remaining notes are on the crystal's structure and ground state.", "Another structure of this formula, a measured one (COD 2107395) in space group P2_1/m, lies 48 meV per atom below the crystal.", "The ground state's band edges weren't searched for again with spin–orbit coupling, so its gap with that may be too wide."]}, "run_times": {"this_property": ["Our DFT code, r²SCAN single point (30 atoms, 36 k-points): 20 s on 4 vCPUs (AMD EPYC).", "Our DFT code, HSE06 single point with band energies (30 atoms, 36 k-points, bands at 2 k-points): 3.6 min on 32 vCPUs (AMD EPYC).", "Our DFT code, r²SCAN single point with band energies (30 atoms, 36 k-points, bands at 4 k-points): 18 s on 16 vCPUs (AMD EPYC).", "Our DFT code, r²SCAN DFPT Γ-point phonons, permittivity and Born charges with their ground state (30 atoms, 36 k-points, further k-points of its own for the field's response): 2.3 min on 16 vCPUs (AMD EPYC).", "pydefect, finite-size charge corrections, 23 runs: 2 to 7 s each on 4 vCPUs, summing to 59 s.", "Its runs, timed or not, include those on the perfect crystal, and any on an element, but not those behind its hull of competing phases."]}}